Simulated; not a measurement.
{"formula": "Ba3MnPu2O9", "space_group": "P321", "property": "relaxed structure and formation energy", "method": {"name": "r²SCAN+U (U = 1.7 eV on Mn and 1 eV on Pu)", "program": "dft", "known_error": "On 18 oxides and halides of Np and Pu in our tests, each left out of the fit of its elements' energies, it missed measured formation enthalpies by 0.04 eV per atom on average, but, partly against estimated enthalpies, it put some halides 0.05 to 0.27 too low."}, "notes": ["A learned potential took the relaxation's first steps, and DFT finished it. No distortion of lower symmetry was looked for, except any that an order of spins or orbitals brings, so the crystal may be unstable against one.", "The values with spin–orbit coupling rest on a further run, with no atom moved and the spins started along c. All the others leave it out.", "The hull is built from a list of measured and predicted phases of these elements, in the same method. Most of those were relaxed by a learned potential and then loosely by DFT, which in a few left the potential's cell as it was.", "The energies of the metals with a U, and of O₂, F₂ and Cl₂, each have a shift that is fitted to measured formation enthalpies.", "The density takes Pu's mass number as 244.", "A label such as Ba1 counts that element's sites, in the structure's order.", "The formation energy is relative to bcc Ba, Mn's fitted energy, Pu's fitted energy and O₂'s fitted energy.", "Our list of phases has no other structure of this formula, so none was compared.", "The moments on plutonium are the spins alone, without the orbital moment, which opposes the spin and is usually as large or larger. The real moments on plutonium, and their order, may be quite different, or they may vanish.", "Plutonium has no stable isotope, so this crystal is radioactive.", "Its gap is called direct or indirect in the zone of the magnetic cell, which is twice as large as the crystal's primitive cell and folds its bands.", "The formation energy isn't corrected for spin–orbit coupling.", "In our tests on oxides, the gap in r²SCAN with a U missed measured ones by 0.5 eV on average, and was about as often too wide as too narrow.", "r²SCAN+U can choose the wrong magnetic order, or give one to a crystal that really has none."], "caution": "Some of these results are doubtful; see the notes after them.", "structure": {"cell": {"a": 6.019, "c": 7.424}, "sites": [["Ba", "1a", 0, 0, 0], ["Ba", "2d", "1/3", "2/3", 0.347], ["Mn", "1b", 0, 0, 0.5], ["Pu", "2d", "1/3", "2/3", 0.8248], ["O", "3e", 0.52, 0, 0], ["O", "6g", 0.1596, 0.3332, 0.6644]], "relaxed_in": "r²SCAN+U (U = 1.7 eV on Mn and 1 eV on Pu)", "before_relaxation": {"source": "a calculated one from the Alexandria database", "space_group": "P-3m1", "cell": {"a": 6.065, "c": 7.49}, "sites": [["Ba", "1a", 0, 0, 0], ["Ba", "2d", "1/3", "2/3", 0.3491], ["Mn", "1b", 0, 0, 0.5], ["Pu", "2d", "1/3", "2/3", 0.8283], ["O", "3e", 0.5, 0, 0], ["O", "6i", 0.1687, 0.8313, 0.6675]]}}, "values": {"formation_energy_eV_per_atom": -3.053, "energy_above_hull_meV_per_atom": 56, "band_gap_eV": 1.1, "gap_is_direct": true, "least_direct_gap_eV": 1.1, "density_g_per_cm3": 7.84, "volume_Å3_per_atom": 15.53, "magnetic_order": "antiferromagnetic", "kind_of_order_is_decided_in_this_method": true, "net_moment_μB_per_formula_unit": 0.0, "band_gap_with_spin_orbit_eV": 1.04, "dimensions_of_bonding": 3, "is_polar": false, "nearest_neighbours_Å": {"Pu–O": 2.11, "Mn–O": 2.12, "Ba–O": 2.89}, "neighbours": {"Ba1": "12 O (3 at 2.89, 6 at 3.04 and 3 at 3.13 Å) [BaO₁₂ cuboctahedron]", "Ba2": "12 O at 2.93 to 3.11 Å [BaO₁₂ cuboctahedron]", "Mn": "6 O at 2.12 Å [MnO₆ octahedron]", "Pu": "6 O (3 at 2.11 and 3 at 2.17 Å) [PuO₆ octahedron]", "O1": "2 Pu at 2.17 Å (174° apart) and 4 Ba (1 at 2.89, 2 at 3.11 and 1 at 3.13 Å)", "O2": "1 Pu at 2.11 Å, 1 Mn at 2.12 Å and 4 Ba at 2.93 to 3.05 Å"}, "shortest_distances_of_other_pairs_Å": {"Ba–Pu": 3.55, "Ba–Mn": 3.66}, "lowest_mixture_of_other_formulas": [{"formula": "BaPuO3", "space_group": "Pnma", "share_of_atoms": 0.556, "formation_energy_eV_per_atom": -3.381, "structure_is_from": "the Materials Project"}, {"formula": "Ba4Mn3PuO12", "space_group": "R-3m", "share_of_atoms": 0.444, "formation_energy_eV_per_atom": -2.77, "structure_is_by_analogy": true}], "energy_above_that_mixture_meV_per_atom": 56}, "notes_on_the_results": {"notes": ["The crystal's relaxation began in space group P-3m1 with 15 atoms in the primitive cell, and didn't keep that symmetry.", "Through its 12 O, Ba1 shares faces with 6 Ba, 2 Mn and 6 Pu, and corners with 12 Ba. Through its 12 O, Ba2 shares faces with 6 Ba, 3 Mn and 5 Pu, and corners with 12 Ba. Through its 6 O, Mn shares faces with 8 Ba, and corners with 6 Pu. Through its 6 O, Pu shares faces with 8 Ba, and corners with 3 Mn and 3 Pu (Pu–O–Pu 174°).", "Occupations of the d and f shells' natural orbitals, out of 1 for each spin, with U = 1.7 eV on Mn and 1 eV on Pu: Mn, majority 0.99 × 3, 0.89 × 2 and minority 0.12 × 2, 0.04 × 3; Pu, majority 0.99 × 3, 0.38, 0.36 × 2, 0.04 and minority 0.17 × 3, 0.08, 0.07 × 2, 0.00. These 5f orbitals are found without spin–orbit coupling, which would mix them, so the real states are combinations of them.", "The electrons with a U may settle in several states, and this is the lowest that a search found in this cell. The orbitals with a U have less symmetry than the starting structure, and the atoms were free to follow. An order of f orbitals can distort a crystal far more here than it really does."]}, "run_times": {"relaxation_and_ground_state": ["The learned potential PET-OMat, first guess at the structure, which DFT may not use (15 atoms): 11 s on 4 vCPUs (Intel Xeon).", "r²SCAN+U single point, 12 runs (spin-polarised): from 37 s (15 atoms, 36 k-points) to 3.1 min (15 atoms, 144 k-points) on 4 vCPUs (Intel Xeon), summing to 19 min.", "r²SCAN+U single point, 5 runs (spin-polarised): from 27 s (15 atoms, 36 k-points) to 1.9 min (30 atoms, 32 k-points, light settings) on 16 vCPUs, summing to 5.2 min.", "r²SCAN+U search for the lowest filling of the orbitals, 3 runs (spin-polarised, light settings): from 75 s (30 atoms, 9 k-points) to 10 min (15 atoms, 18 k-points) on 4 vCPUs (Intel Xeon), summing to 18 min.", "r²SCAN+U relaxation, 8 runs (spin-polarised): from 65 s (15 atoms, 100 k-points, 2 steps) to 11 min (30 atoms, 50 k-points, 15 steps) on 16 vCPUs, summing to 32 min.", "r²SCAN+U single point with band energies, 3 runs (30 atoms, spin-polarised): from 71 s (36 k-points, bands at 8 k-points) to 3.0 min (72 k-points, bands at 33 k-points) on 16 vCPUs (Intel Xeon), summing to 6.7 min.", "r²SCAN+U+SOC single point with band energies (30 atoms, 36 k-points, bands at 8 k-points): 5.7 min on 16 vCPUs (AMD EPYC).", "Together these used 16 vCPU-hours."]}}